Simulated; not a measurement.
{"title": "the first reaction of F₂ near the Si–Si back bond of (*Si)SiF₃, on Si(100)-(2×1), with one F on each dimer atom (after 2 F₂)", "sort": "an etchant's first reaction at a bond", "process": "chemical etching, by neutral molecules or atoms in a vacuum, with no ions, light or solvent", "equation": "the surface + F₂(g) → F (on a further Si45) + F (on a further Si48 and a further Si56), with the surface's Si48–Si56 parted", "notation": "A star marks an atom that is bound to the rest of the solid, a dot a dangling bond, and (g) one molecule or atom in the gas.", "surface": "Si(100)-(2×1), with one F on each dimer atom. The surface had already been through (*Si)₂(*SiF)SiF + F₂(g) → (*Si)₂SiF₂ + *SiF₂. Then came (*Si)₂SiF₂ + F₂(g) → (*Si)SiF₃ + *SiF. Each earlier step gave the lowest such product that a search found, whatever its barrier.", "molecules": ["F₂, fluorine"], "method": {"slab": "The slab was cut from the bulk crystal, with 7 atomic layers and an H-capped back. The lowest 2 layers and their H are held. For this record DFT relaxed all but the 32 held atoms of the slab's 84 (Si₅₆H₁₆F₁₂), in a periodic cell of 10.87 by 10.87 Å at 90° (1.18 nm²) that is 27.5 Å high.", "dft": "Plane-wave PAW DFT, with a cutoff of 570 eV (around which the plane waves fade out), a 2×2 mesh of k-points shifted from Γ by 0.5 and 0.5 of a step, Gaussian smearing of 0.01 eV and a dipole correction. Each gas is one molecule in a box, at the same cutoff. Structures were converged on r²SCAN+rVV10's own forces, to 0.03 eV/Å unless a doubt says otherwise, by our optimiser, in which a learned potential only chooses the next point. Each energy is then a single point with a search for lower electronic states, magnetic ones included. The values in HSE06-D3(BJ), rev-vdW-DF2 and RPBE are such single points on r²SCAN+rVV10's structures, and not those methods' own minima or saddles. RPBE has no dispersion term, so can put a state that dispersion binds, as it does a large adsorbed molecule, far too high.", "search": "Paths were searched with the potential PET-MAD (PET-MAD-S 1.6, learned from r²SCAN without spin), with D3(BJ) added. From 3 choices of reacting atoms it relaxed 102 poses with the bonds half made, tried to climb from 18 of them to saddles, and drove the bonds from 10 other starts, and found 9 paths, repeats included. The choices were of these sorts: end on; side on. 4 of the lowest paths were then tried in DFT. The record gives one that runs downhill from the gas if there is one, and otherwise the lowest, preferring those without side reactions. Each saddle has a negative curvature in DFT, and was followed down on both sides. A lower path, or another reaction altogether, may exist. Any barrier between the gas and the path's start wasn't searched for in DFT. Beside those counts, a second search from 39 new starts, with another learned potential, offered DFT no further path. Paths that begin after some other reaction were refused.", "zero_point_terms": "They are harmonic, from the vibrations of 10 atoms at and around the reacting bonds, with all the others held.", "warnings": "The optimiser's points go through the program's interface for dynamics, which can warn of a trajectory's energy whenever the search jumps to an unrelated structure. A real change of electronic state at a given structure shows against its single point, and is then listed as a doubt."}, "known_errors": ["Where 17 saddles from the same search were set against experiments, mostly for small molecules on silicon and metals, r²SCAN+rVV10's energy from the gas was off by 0.38 eV on average (70% of their mean size), and too low in 16. Against seven measured activation energies of eliminations from silanes, halodisilanes and germanes in the gas, r²SCAN+rVV10 with zero-point terms was off by 0.18 eV on average (8%), and missed our mark on the changes between like reactions (0.28 eV off, or about 100% of their mean size). On those molecules ωB97M-V (7%) and CCSD(T) (5%) met our marks. The highest step of one atom's removal didn't predict the measured activation energies of eight whole etches of Si and SiO₂, and missed our mark. Three of those, all by halogens or their atoms, had a stage for which no path to a stable product was found, and the other five were off by 0.8 eV on average (about 80%).", "In a random 44 steps with a whole barrier, a harder search from another seed moved that by a mean 0.04 eV (3%), and lowered no highest saddle by over 0.05 eV, but in two it found only a barrier 0.3 or 0.5 eV (5 or 48%) higher. Of eight with a partial or stray path, it lowered one by 1.05 eV (75% of those barriers' mean). Of 11 with no barrier, it gave a saddle in one. ", "Energies are electronic ones, extrapolated to no smearing, with no zero-point, thermal or entropy terms and no spin–orbit coupling. They hold for this slab and coverage, and the slab's size wasn't varied for this case.", "A surface that earlier steps prepared may not be in its lowest form. ", "Only this bond was searched, so the etchant may react more easily at another. "], "doubts": ["Some of these results are doubtful; see the notes after them."], "reacting_bonds": {"mechanism_searched": "A search for the cleavage of just this bond found no path from the whole etchant and surface. So this one asked only for one F–F bond's parting beside it, and the equation tells what followed.", "how_the_search_began": "end on", "bonds_to_break": ["F85–F86"], "pairs_that_the_search_drew_together": ["Si49–F85"]}, "outcome": "One saddle was found on the path.", "values": [{"quantity": "barrier", "definition": "The energy of the saddle less that of the path's start.", "eV": {"r²SCAN+rVV10": 0.08, "HSE06-D3(BJ)": 0.16, "rev-vdW-DF2": 0.13, "RPBE": 0.3}, "agreement": "The slab's 3 methods with dispersion span 0.08 eV.", "zero_point_term_to_add_eV": {"r²SCAN+rVV10": 0.0}}, {"quantity": "saddle's energy from the gas", "definition": "The energy of the saddle less that of the reactants apart. It's negative where the saddle lies below the gas's level.", "eV": {"r²SCAN+rVV10": -0.07, "HSE06-D3(BJ)": 0.11, "rev-vdW-DF2": 0.03, "RPBE": 0.42}, "agreement": "The slab's 3 methods with dispersion disagree on the sign, and span 0.18 eV. RPBE, without dispersion, has the opposite sign to r²SCAN+rVV10.", "zero_point_term_to_add_eV": {"r²SCAN+rVV10": 0.02}}, {"quantity": "reverse barrier", "definition": "The energy of the saddle less that of the path's end.", "eV": {"r²SCAN+rVV10": 5.8, "HSE06-D3(BJ)": 5.64, "rev-vdW-DF2": 5.56, "RPBE": 5.17}, "agreement": "The slab's 3 methods with dispersion span 0.24 eV, or 4% of r²SCAN+rVV10's value.", "zero_point_term_to_add_eV": {"r²SCAN+rVV10": -0.04}}, {"quantity": "largest rise", "definition": "Each method's own largest rise from one state to a later one, between the reactants and the products, among the states that it calculated. In r²SCAN+rVV10 it's from the path's start to the saddle.", "eV": {"r²SCAN+rVV10": 0.08, "HSE06-D3(BJ)": 0.16, "rev-vdW-DF2": 0.13, "RPBE": 0.42}, "agreement": "The slab's 3 methods with dispersion span 0.08 eV.", "zero_point_term_to_add_eV": {"r²SCAN+rVV10": 0.0}}, {"quantity": "adsorption energy", "definition": "The energy of the path's start less that of the reactants apart. It's negative where the gas binds, before it reacts. Only places near the reacting sites were searched.", "eV": {"r²SCAN+rVV10": -0.15, "HSE06-D3(BJ)": -0.05, "rev-vdW-DF2": -0.1, "RPBE": 0.12}, "agreement": "The slab's 3 methods with dispersion agree on the sign, and span 0.10 eV, or 67% of r²SCAN+rVV10's value. RPBE, without dispersion, has the opposite sign to r²SCAN+rVV10.", "zero_point_term_to_add_eV": {"r²SCAN+rVV10": 0.02}}, {"quantity": "reaction energy", "definition": "The energy of the path's end less that of the reactants apart. It's negative where the step releases energy. The product is the minimum in which this path ends, and may not be the lowest.", "eV": {"r²SCAN+rVV10": -5.87, "HSE06-D3(BJ)": -5.53, "rev-vdW-DF2": -5.53, "RPBE": -4.74}, "agreement": "The slab's 3 methods with dispersion agree on the sign, and span 0.34 eV, or 6% of r²SCAN+rVV10's value. RPBE, without dispersion, has the same sign as r²SCAN+rVV10.", "zero_point_term_to_add_eV": {"r²SCAN+rVV10": 0.06}}], "rate_constants": {"about": "log₁₀ of rates in s⁻¹ over one saddle at one site, by harmonic transition-state theory. Each takes its method's energies, and r²SCAN+rVV10's quantum vibrations of the atoms that the zero-point terms cover, with those under 50 cm⁻¹ raised to that. The spread is that of the methods with dispersion. It isn't the whole error, since tunnelling, other paths, anharmonic motion and the other atoms' entropy are left out. None is given where a barrier is too low for the theory, or from a molecule that the method binds by under 3kT. They haven't been checked against measurements, and aren't rates of growth or etching.", "tables": [{"of": "From the gas over the saddle. It's for a free site and an ideal gas at 1 Torr, and holds while adsorbed molecules mostly desorb again. None is given where they would mostly fill the site.", "rates": [{"celsius": 25, "log10_per_second": {"r²SCAN+rVV10": 3.6, "HSE06-D3(BJ)": 0.5, "rev-vdW-DF2": 1.9, "RPBE": -4.8}, "spread_in_decades": 3.1}, {"celsius": 250, "log10_per_second": {"r²SCAN+rVV10": 3.4, "HSE06-D3(BJ)": 1.6, "rev-vdW-DF2": 2.4, "RPBE": -1.4}, "spread_in_decades": 1.8}, {"celsius": 600, "log10_per_second": {"r²SCAN+rVV10": 3.4, "HSE06-D3(BJ)": 2.4, "rev-vdW-DF2": 2.9, "RPBE": 0.6}, "spread_in_decades": 1.0}]}, {"of": "From the path's start over the saddle. The molecule can desorb instead, so this doesn't rank gases by how readily they react.", "rates": [{"celsius": 25, "log10_per_second": {"r²SCAN+rVV10": 10.6, "HSE06-D3(BJ)": null, "rev-vdW-DF2": null, "RPBE": null}}]}, {"of": "Backwards from the path's end over the saddle.", "rates": [{"celsius": 25, "log10_per_second": {"r²SCAN+rVV10": -83.9, "HSE06-D3(BJ)": -81.3, "rev-vdW-DF2": -80.0, "RPBE": -73.3}, "spread_in_decades": 3.9}, {"celsius": 250, "log10_per_second": {"r²SCAN+rVV10": -41.9, "HSE06-D3(BJ)": -40.3, "rev-vdW-DF2": -39.6, "RPBE": -35.8}, "spread_in_decades": 2.3}, {"celsius": 600, "log10_per_second": {"r²SCAN+rVV10": -19.5, "HSE06-D3(BJ)": -18.6, "rev-vdW-DF2": -18.1, "RPBE": -15.9}, "spread_in_decades": 1.4}]}]}, "notes": ["In the potential, 4 of the 9 paths that were found reached the product with no saddle."], "states": {"about": "All of these are r²SCAN+rVV10's, unless a key names another method. An atom's number is its place in the cell, and a bonded neighbour is any atom within about 1.3 times the sum of the covalent radii, which at a saddle can be a mere contact. Energies count from the surface before the step, with any arriving gas far away. An imaginary wavenumber is from DFT's curvature along a direction that the optimiser's model gave, so its size is a lower limit. Bader's charges are left out where their basins were doubtful, and on a slab with covalent bonds between like atoms, where their signs can mislead. Löwdin's are on another scale, and are too positive by the electrons that their orbitals miss, as their mean shows. A slab's gap and edges are those of the whole thin slab at its k-points, surface states and underside included, so they aren't the material's own. Those points omit Γ, so they can overstate even the slab's gap, and serve only to compare states. Where a molecule has no bound empty level, its LUMO is a state of its box. The dipole is the whole cell's, and is positive where its positive end is on top.", "in_order": [{"state": "the surface before the step", "is": "a minimum", "bonded_neighbours_Å": {"Si49": "F81 1.57, F73 1.59, F83 1.59, Si41 2.33"}, "loewdin_charges_e": {"Si49": 1.7, "mean of all atoms": 0.05}, "gap_eV": {"r²SCAN+rVV10": 1.62, "HSE06-D3(BJ)": 2.08}, "band_edges_from_the_vacuum_eV": {"r²SCAN+rVV10": {"highest_filled": -6.85, "lowest_empty": -5.24}, "HSE06-D3(BJ)": {"highest_filled": -7.24, "lowest_empty": -5.17}}, "dipole_e_Å": -1.06}, {"state": "the arriving gas", "is": "a molecule of F₂", "lengths_Å": {"F85–F86": 1.4}, "bonded_neighbours_Å": {"F85": "F86 1.40", "F86": "F85 1.40"}, "loewdin_charges_e": {"F85": 0.02, "F86": 0.02, "mean of all atoms": 0.02}, "homo_lumo_gap_eV": {"r²SCAN+rVV10": 4.73, "HSE06-D3(BJ)": 7.19}}, {"state": "the path's start", "is": "a minimum", "energy_eV": -0.15, "lengths_Å": {"F85–F86": 1.4, "Si49–F85": 3.77}, "bonded_neighbours_Å": {"Si49": "F81 1.57, F73 1.59, F83 1.59, Si41 2.33", "F85": "F86 1.40", "F86": "F85 1.40"}, "loewdin_charges_e": {"Si49": 1.7, "F85": 0.02, "F86": 0.01, "mean of all atoms": 0.04}, "gap_eV": {"r²SCAN+rVV10": 1.46, "HSE06-D3(BJ)": 2.08}, "dipole_e_Å": -1.07}, {"state": "the saddle", "is": "a saddle", "energy_eV": -0.07, "lengths_Å": {"F85–F86": 1.41, "Si49–F85": 3.8}, "imaginary_wavenumber_per_cm": 59, "bonded_neighbours_Å": {"Si49": "F81 1.56, F73 1.59, F83 1.59, Si41 2.32", "F85": "F86 1.41", "F86": "F85 1.41"}, "loewdin_charges_e": {"Si49": 1.7, "F85": 0.03, "F86": 0.0, "mean of all atoms": 0.04}, "gap_eV": {"r²SCAN+rVV10": 0.82, "HSE06-D3(BJ)": 2.02}, "dipole_e_Å": -1.05}, {"state": "the path's end", "is": "a minimum", "energy_eV": -5.87, "lengths_Å": {"F85–F86": 2.58, "Si49–F85": 4.08}, "bonded_neighbours_Å": {"Si49": "F81 1.57, F83 1.58, F73 1.58, Si41 2.34", "F85": "Si45 1.68", "F86": "Si56 1.76, Si48 1.77"}, "loewdin_charges_e": {"Si49": 1.7, "F85": -0.51, "F86": -0.37, "mean of all atoms": 0.05}, "gap_eV": {"r²SCAN+rVV10": 1.38, "HSE06-D3(BJ)": 1.79}, "dipole_e_Å": -1.07, "other_bonds_since_the_reactants": "Si45–F85, Si48–F86 and Si56–F86 formed, and Si48–Si56 parted"}]}, "structures": {"about": "Positions in Å of the reacting groups and the atoms that hold them, with the vacuum along +z. The minima and saddles are r²SCAN+rVV10's. The slab is periodic in its plane, so two bonded atoms may be printed a cell apart.", "the path's start": "Si41 4.18 6.91 13.78; Si45 -1.38 6.87 13.75; Si48 1.39 3.89 13.68; Si49 2.84 6.71 15.68; Si56 0.47 2.16 14.95; F73 2.83 8.21 16.20; F81 3.31 5.80 16.87; F83 1.30 6.43 15.41; F85 -0.16 6.11 17.88; F86 -0.07 4.79 17.41", "the saddle": "Si41 4.20 6.92 13.75; Si45 -1.39 6.86 13.77; Si48 1.37 3.89 13.72; Si49 2.89 6.76 15.67; Si56 0.49 2.11 14.97; F73 2.91 8.26 16.19; F81 3.30 5.84 16.86; F83 1.35 6.55 15.33; F85 -0.34 5.78 17.41; F86 -0.35 4.85 16.36", "the path's end": "Si41 4.20 7.01 13.77; Si45 -1.28 6.54 14.19; Si48 1.56 4.09 13.40; Si49 3.10 6.80 15.82; Si56 0.37 1.76 15.18; F73 2.93 8.30 16.30; F81 3.92 6.01 16.90; F83 1.62 6.24 15.83; F85 -0.69 5.40 15.27; F86 0.90 3.41 14.89"}, "notes_on_the_results": {"doubts": ["By the path's end, Si48–Si56 parted too. The search didn't ask for that, and the energies include it.", "Another proposed path, which might be lower, came to nothing in DFT. The path has a hump, at which no saddle was found.", "At the saddle none of the step's own bonds is clearly forming or breaking: each is either well beyond a bond's length or little changed by the unstable mode, in which F86 moves most. So it's either a very loose saddle or that of another motion on the way, such as a group's turning. Values that rest on it are this path's, and a better path may lie lower."]}, "run_times": ["search for the lowest product with the learned potential PET-MAD and D3(BJ), 3 runs (82 to 86 atoms): 173 to 282 s each on 16 vCPUs (AMD EPYC, Intel Xeon).", "r²SCAN+rVV10 relaxation, with the learned potential PET-MAD choosing the steps, 14 runs (80 to 86 atoms): 30 to 114 s each on 16 vCPUs (AMD EPYC, Intel Xeon).", "r²SCAN+rVV10 single point, with a search for lower electronic states, 17 runs (80 to 86 atoms): 46 to 158 s each on 16 vCPUs (AMD EPYC, Intel Xeon).", "r²SCAN+rVV10 relaxation of a molecule in the DFT code, with the learned potential PET-MAD choosing the steps, 3 runs (2 to 5 atoms): 16 to 39 s each on 8 vCPUs (AMD EPYC).", "r²SCAN+rVV10 single point of a molecule in the DFT code, with a search for lower electronic states, 3 runs (2 to 5 atoms): 18 to 38 s each on 8 vCPUs (AMD EPYC).", "relaxations with the learned potential PET-MAD and D3(BJ) (84 atoms): 162 s on 8 vCPUs (AMD EPYC).", "search for the step's paths with the learned potential PET-MAD and D3(BJ), 2 runs (86 atoms): 3,693 to 4,235 s each on 16 vCPUs (AMD EPYC).", "starts for a second search with the learned potential PET-MAD and D3(BJ), 2 runs (86 atoms): 294 to 444 s each on 8 vCPUs (AMD EPYC).", "searches for saddles and their ends with a learned potential, and not DFT, 2 runs (86 atoms): 170 to 219 s each on one shared H100.", "first guesses at the step's saddles with the learned potential PET-MAD and D3(BJ) (86 atoms): 319 s on 16 vCPUs (AMD EPYC).", "relaxations with a learned potential, and not DFT (81 atoms): 10 s on one shared H100.", "checks of the proposed structures with the learned potential PET-MAD and D3(BJ) (86 atoms): 22 s on 8 vCPUs (Intel Xeon).", "rev-vdW-DF2 single point of a molecule in the DFT code, with a search for lower electronic states, 2 runs (2 to 5 atoms): 8 to 17 s each on 8 vCPUs (AMD EPYC).", "RPBE single point of a molecule in the DFT code, with a search for lower electronic states, 2 runs (2 to 5 atoms): 5 to 10 s each on 8 vCPUs (AMD EPYC).", "HSE06-D3(BJ) single point of a molecule in the DFT code, with a search for lower electronic states, 2 runs (2 to 5 atoms): 14 to 16 s each on 8 vCPUs (AMD EPYC).", "ωB97M-V single point of a molecule in the DFT code, with a search for lower electronic states, 2 runs (2 to 5 atoms): 33 to 40 s each on 8 vCPUs (AMD EPYC).", "rev-vdW-DF2 single point, with a search for lower electronic states, 3 runs (81 to 84 atoms): 45 to 87 s each on 16 vCPUs (AMD EPYC, Intel Xeon).", "RPBE single point, with a search for lower electronic states, 3 runs (81 to 84 atoms): 25 to 130 s each on 16 vCPUs (AMD EPYC, Intel Xeon).", "HSE06-D3(BJ) single point, with a search for lower electronic states, 3 runs (81 to 84 atoms): 20 to 27 s each on one H200.", "ωB97M-V single point, with a search for lower electronic states, 2 runs (81 to 84 atoms): 35 to 40 s each on one H200.", "r²SCAN+rVV10 force constants by finite differences in the DFT code, 6 runs (81 to 86 atoms): 655 to 1,019 s each on 16 vCPUs (AMD EPYC 9755, Intel Xeon 6975P-C).", "r²SCAN+rVV10 force constants by finite differences in the DFT code, 2 runs (2 to 5 atoms): 20 to 86 s each on 8 vCPUs (AMD EPYC).", "r²SCAN+rVV10 search for saddles and their ends in the DFT code, with the learned potential PET-MAD choosing the steps (86 atoms): 3,121 s on 16 vCPUs (AMD EPYC).", "rev-vdW-DF2 single points on 3 structures in the DFT code, with a search for lower electronic states (86 atoms): 219 s on 16 vCPUs (AMD EPYC).", "RPBE single points on 3 structures in the DFT code, with a search for lower electronic states (86 atoms): 294 s on 16 vCPUs (AMD EPYC).", "HSE06-D3(BJ) single points on 3 structures in the DFT code, with a search for lower electronic states (86 atoms): 42 s on one H200.", "search for open lines to the bond with the learned potential PET-MAD and D3(BJ) (86 atoms): 690 s on 16 vCPUs (AMD EPYC).", "r²SCAN+rVV10 search for a direct attack in the DFT code, with the learned potential PET-MAD choosing the steps (86 atoms): 954 s on 16 vCPUs (AMD EPYC)."]}